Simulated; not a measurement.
{"formula": "HfRuI6", "space_group": "P-31m", "property": "spin–orbit splittings at the band edges", "method": {"name": "r²SCAN with spin–orbit coupling", "program": "dft", "known_error": "In our tests on 11 semiconductors with no atom heavier than tellurium, r²SCAN's split-off energies were typically 5% under the measured ones (in Carrier and Wei, arXiv:cond-mat/0403409), while its gaps are usually too narrow, and its spin splittings have had only one test against measurement (Sakano et al., arXiv:1205.3005)."}, "notes": ["The bands, and so the gap, were made self-consistent with spin–orbit coupling, with no atom moved.", "The crystal has an inversion, which with time reversal keeps every level twofold, so no band's spins are split.", "The remaining notes are on the crystal's structure and ground state.", "The gap of a halide in r²SCAN+rVV10 is typically 25 to 35% too narrow, by our tests."], "values": {"r²SCAN_gap_without_the_coupling_eV": 1.44, "r²SCAN_gap_with_the_coupling_eV": 1.35, "valence_top_at": "L", "conduction_bottom_at": "M", "valence_spin_splitting_meV": 0, "valence_spin_splitting_coefficient_α_eV_Å": 0, "conduction_spin_splitting_meV": 0, "conduction_spin_splitting_coefficient_α_eV_Å": 0}, "structure": {"cell": {"a": 7.142, "c": 6.456}, "sites": [["Hf", "1a", 0, 0, 0], ["Ru", "1b", 0, 0, 0.5], ["I", "6k", 0.3163, 0, 0.2629]], "relaxed_in": "r²SCAN+rVV10", "starting_structure": "a guess, made by putting other elements into another crystal's structure, and relaxing or resizing it with learned potentials"}, "ground_state": {"method": "r²SCAN+rVV10", "program": "dft", "energy_above_hull_meV_per_atom": 0, "magnetic_order": "none"}, "notes_on_the_results": {"notes": ["Without the coupling, neither edge is a threefold level that lies clear of the other bands, so no split-off energy is given."]}, "run_times": {"this_property": ["r²SCAN single point, 2 runs (8 atoms): 10 s (4×4×4 k-mesh) and 16 s (150 k-points) on 4 vCPUs (Intel Xeon).", "r²SCAN single point with band energies, 2 runs (8 atoms, 4×4×4 k-mesh): 39 s (bands at 36 k-points) and 40 s (bands at 49 k-points) on 4 vCPUs (Intel Xeon).", "r²SCAN+SOC single point with band energies (8 atoms, 4×4×4 k-mesh, with a search for the band edges over many further k-points): 12 s on 16 vCPUs (Intel Xeon).", "Together these used 10 vCPU-minutes."]}}